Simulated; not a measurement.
{"formula": "Ge3Se2S", "space_group": "C2/m", "property": "electronic permittivity and Born charges", "method": {"name": "HSE06 perturbation theory, with the ions held, on the structure from r²SCAN", "program": "dft", "known_error": "In our tests of HSE06 on 19 crystals without moments, the electronic permittivity was typically 2% from the measured one, and at worst 35% too low."}, "notes": ["HSE06, or a U, can also open a gap in a crystal that is really a metal, and an insulator's response then doesn't apply to it.", "The structure's stability wasn't tested in HSE06."], "caution": "Some of these results are doubtful; see the notes after them.", "structure": {"cell": {"a": 6.788, "b": 11.805, "c": 6.798, "beta": 109.53}, "sites": [["Ge", "4i", 0.2469, 0, 0.7544], ["Ge", "8j", 0.2504, 0.1699, 0.2622], ["Se", "2a", 0, 0, 0], ["Se", "2d", 0, 0.5, 0.5], ["Se", "4g", 0, 0.3372, 0], ["S", "4h", 0, 0.172, 0.5]], "relaxed_in": "r²SCAN", "starting_structure": "a calculated one from the Alexandria database"}, "values": {"electronic_permittivity": null, "refractive_index": null, "principal_refractive_indices": null, "birefringence": null, "reflectance_below_the_gap": null, "electronic_polarisability_Å3_per_formula_unit": null, "electronic_permittivity_tensor": null, "born_charges_e": null}, "ground_state": {"method": "r²SCAN", "program": "dft", "energy_above_hull_meV_per_atom": 128, "magnetic_order": "none"}, "notes_on_the_results": {"notes": ["The numbers that follow are only as calculated, and are too unsure to count as results. The response to a field didn't converge with the k-points of our usual mesh, and no finer one was run. In HSE06 the least direct gap is under our limit of 0.3 eV, below which the response to a field may not be converged.", "Electronic permittivity ε∞, with the ions held: 33.49 along b, and from 33.14 to 34.81 in the plane of a and c, with a mean of 33.81. Well below the gap and above the vibrations, the mean gives a refractive index of 5.815, and the birefringence is 0.143.", "Born charges in e, as means over directions: Ge1 +5.70 (principal values +5.04, +5.61 and +6.46), Ge2 +5.52, Se1 −5.34 (principal values −6.42, −4.85 and −4.74), Se2 −5.79 (principal values −6.37, −6.11 and −4.90), Se3 −5.46, S −5.72 (principal values −6.22, −5.67 and −5.27).", "The crystal has no gap in r²SCAN, and a separate run found one of 0.16 eV in HSE06.", "Where the gap without exact exchange is narrow or closed, as it is here, HSE06's electronic permittivity can be far off.", "The remaining notes are on the crystal's structure and ground state.", "The ground state's bands, in r²SCAN, touch or overlap only slightly, and that functional can close a real gap."]}, "run_times": {"this_property": ["HSE06 single point (12 atoms, 36 k-points): 31 s on 16 vCPUs (AMD EPYC).", "HSE06 DFPT permittivity and Born charges with their ground state (12 atoms, 36 k-points): 20 min on 32 vCPUs (AMD EPYC).", "Together these used 11 vCPU-hours."]}}